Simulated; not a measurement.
{"step": "TaI5* + Al* → TaI4* + AlI*", "face": "Al₃Ta(110)", "about": "Part of a network of reactions for the thermal atomic layer deposition of Al3Ta on itself. The slab was cut from the crystal at rev-vdW-DF2's lattice (a = 3.846, c = 8.550 Å), and is 8.1 Å thick, with its lowest 57% of atoms held and Al outermost. In rev-vdW-DF2 it had the lowest surface energy of 23 endings of 9 low-index faces that aren't polar, each in its smallest cell, at chemical potentials midway between those of the film's equilibria with its two neighbouring solids. In rev-vdW-DF2's tests of this slab with Cl, CO and an adatom, a finer k-mesh than the energies' moved an energy of adsorption by up to 0.01 eV (0.7%), a wider cell (where the site was the same) by 0.01 eV (0.6%), and more held layers by 0.04 eV (2.3%), where the percentages are of those energies' mean size.", "method": "Plane-wave PAW DFT in our DFT code. rev-vdW-DF2 made the structures and vibrations, from starts that learned potentials proposed, and r²SCAN+rVV10, optB88-vdW and RPBE are single points on those structures. optB88-vdW is close kin to rev-vdW-DF2, so their agreement shows little, and RPBE has no dispersion, so it binds large fragments too weakly. A star marks what is adsorbed. Each fragment is alone in its cell on a clean face, where a film that grows is crowded and rough. Energies are electronic, with no zero-point energy unless they say so. The slab is Al66Ta18, with its lowest 48 atoms held, in a cell of 1.40 nm² by 25 Å, with a dipole correction. Its k-mesh is 2×2 shifted for structures and 3×3 for energies, which are extrapolated from a Gaussian smearing of 0.2 eV. Each energy had a search for lower electronic states. rev-vdW-DF2's also tested for a magnet, and the other methods have spin only where it found one. Wavenumbers are with the slab held still, so by the reduced mass the stretch of a bond to one of its atoms is too low, by up to about half where that atom is much the lighter. Reactants and products are each at their lowest found, and apart, from runs that aren't among those timed here. For a metal complex that any cycle doses, a whole silane, H2, O2, O3 and N2O, that is only among the forms in which it lands from the gas. Atoms count as bonded within 1.22 times the sum of their covalent radii plus 0.1 Å, and hollows of different stacking aren't told apart.", "search": "The learned potential PET-MAD began 18 scans and 40 guesses with the bonds half made, and refined the lowest, which it also tried at 24 other places. Another learned potential climbed from 32 copies of the lowest tops. DFT tried 3 of the lowest paths, and a lower one may exist. Moves between sites and conformers are taken to be faster than the step. One calculator jumped between all these structures, which is the likely cause of any warning on its trajectory's energy.", "known_errors": ["Against 15 barriers of small molecules on Ru, Rh, Ir and NiAl, derived from measurements (three are those of functionals that match molecular beams, one of them RPBE), the mean absolute error was 0.41 eV (46% of the mean size) in rev-vdW-DF2, 0.50 (55%) in r²SCAN+rVV10, 0.35 (39%) in optB88-vdW and 0.16 (18%) in RPBE. On average rev-vdW-DF2 put the 7 from the gas 0.56 eV (77%) too low, the 5 splittings on the surface 0.29 eV (31%) too low and the 3 recombinations 0.28 eV (22%) too high. In rev-vdW-DF2, 29 differences between them of over 0.2 eV (0.87 on average) were 58% off, and 86% had the right sign. So rev-vdW-DF2 missed our pass mark (0.2 eV and 25%, with differences under 50% off and 85% right in sign). RPBE met it. Trends between faces are barely tested. No measured case had a halogen, a precursor or a large ligand, or was on Mo or a silicide.", "In all 26 whole reactions that were checked against tabulated enthalpies (of metal halides, carbonyls and RuO₄), all four methods put the way from the gaseous precursor to the film too far uphill, by a mean 1.6 to 1.9 eV a molecule (47% to 57% of the mean size). Their spread doesn't show this error, and how it's shared among the steps is unknown.", "A random 162 steps were searched again on PET-MAD alone, about three times as hard and from another seed. In rev-vdW-DF2 its top was over 0.1 eV lower (about 14% of a typical barrier) in 24, and that much higher in 11. Only 10 of the lower ones were converged saddles that lead to the products, and those were at most 0.5 eV lower.", "As a test of the program alone, VASP made r²SCAN+rVV10 single points on the same structures for 1099 steps of smaller fragments without spin. Its barriers differed from our DFT code's by a mean 0.004 eV (0.6% of their mean size), and by at most 0.03."], "outcome": "The top is a saddle that was converged on DFT's forces, with a negative curvature along its mode. DFT relaxations from its two sides gave the structures before and after it. Those could stop at 0.05 eV/Å, so either may be a shelf and no true minimum.", "top_above_the_reactants_eV": {"rev-vdW-DF2": 0.0, "r²SCAN+rVV10": 0.11, "optB88-vdW": 0.04, "RPBE": 0.17, "range": "0.17 eV, of values near zero (0.11 eV without RPBE)"}, "reaction_energy_eV": {"rev-vdW-DF2": -1.04, "r²SCAN+rVV10": -0.89, "optB88-vdW": -1.01, "RPBE": -0.95, "range": "0.15 eV, 15% of their mean size (0.15 eV without RPBE)", "signs": "agree"}, "rates": {"about": "By transition-state theory, at kT/h over the highest in free energy of the top and the two sides, with no tunnelling, diffusion or count of equivalent paths. Where two fragments meet, a constant is per site, and is to be multiplied by both coverages. The adsorbate's atoms vibrate harmonically on a rigid slab, with imaginary modes and those under 50 cm⁻¹ raised to that, which understates the entropy of what is loosely bound.", "°C": [200, 300, 400], "forward": {"rev-vdW-DF2_zero_point_change_to_the_top_eV": -0.01, "rev-vdW-DF2_prefactor_over_the_top_at_300_°C_per_s": "1.8e+12", "log10_rate_constant_per_s": {"rev-vdW-DF2": [12.4, 12.4, 12.3], "r²SCAN+rVV10": [11.1, 11.3, 11.5], "optB88-vdW": [11.9, 11.9, 12.0], "RPBE": [10.5, 10.8, 11.1], "range": [1.9, 1.6, 1.2], "range_without_RPBE": [1.3, 1.1, 0.8]}}, "backward": {"rev-vdW-DF2_zero_point_change_to_the_top_eV": -0.02, "rev-vdW-DF2_prefactor_over_the_top_at_300_°C_per_s": "1.9e+12", "log10_rate_constant_per_s": {"rev-vdW-DF2": [1.4, 3.3, 4.7], "r²SCAN+rVV10": [1.8, 3.6, 4.9], "optB88-vdW": [1.2, 3.2, 4.5], "RPBE": [0.6, 2.6, 4.1], "range": [1.2, 1.0, 0.8], "range_without_RPBE": [0.6, 0.4, 0.4]}}}, "in_rev-vdW-DF2": {"apart": {"TaI5*": "Ta to 3 Al and 1 Ta; I to 2 Al (×2); I to 1 Al (×2)", "Al*": "Al to 5 Al", "AlI*": "Al to 4 Al and 1 Ta; I to 1 Al", "TaI4*": "Ta to 4 Al and 1 Ta; I to 2 Al (×2); I to 1 Al (×2)"}, "along_the_path": {"before": {"eV_against_the_top_on_the_structures_mesh": -0.02, "parting_Ta1–I3_Å": 3.14, "forming_I3–Al7_Å": 4.05, "bonded": "Ta to 4 Al and 1 Ta; I to 2 Al (×2); I to 1 Al (×2); Al to 5 Al"}, "top": {"eV_against_the_top_on_the_structures_mesh": 0.0, "parting_Ta1–I3_Å": 3.48, "forming_I3–Al7_Å": 3.86, "bonded": "Ta to 4 Al and 1 Ta; I to 2 Al (×2); I to 1 Al (×2); Al to 5 Al"}, "after": {"eV_against_the_top_on_the_structures_mesh": -1.01, "parting_Ta1–I3_Å": 7.12, "forming_I3–Al7_Å": 2.55, "bonded": "Ta to 4 Al and 1 Ta; I to 2 Al; I to 1 Al (×3); Al to 5 Al"}}, "at_the_top": {"bonds_to_the_slab_Å": {"Ta1–Ta(s)": [2.84], "Ta1–Al(s)": [2.93, 3.03, 3.06, 3.17], "I2–Al(s)": [2.79, 2.83], "I3–Al(s)": [2.76, 2.78], "I5–Al(s)": [2.69], "I6–Al(s)": [2.71], "Al7–Al(s)": [2.67, 2.82, 2.83, 2.85, 2.87]}, "own_bonds_Å": {"Ta1–I2": 3.08, "Ta1–I3": 3.48, "Ta1–I4": 2.92, "Ta1–I5": 2.94, "Ta1–I6": 2.93}, "bader_charge_e": -1.96, "bader_charges_e": {"Ta1": 0.86, "I2": -0.62, "I3": -0.65, "I4": -0.48, "I5": -0.58, "I6": -0.56, "Al7": 0.07}, "work_function_eV": {"clean": 4.01, "with_it": 4.75}, "d_band_centre_of_the_bonded_atoms_when_clean_eV": 0.47, "largest_move_of_a_slab_atom_Å": 0.24, "wavenumbers_cm-1": "33i 15 31 34 38 64 66 75 77 79 85 92 98 100 116 117 122 126 132 200 208", "structure_Å": "Ta1 0.00 0.00 1.70; I2 2.59 1.48 2.46; I3 -2.88 1.79 2.48; I4 -0.14 0.85 4.48; I5 -2.02 -1.88 2.71; I6 1.74 -2.11 2.75; Al7 -5.64 4.26 1.38; Ta(s) -0.17 -0.07 -1.13; Al(s) -1.50 2.14 0.11; Al(s) 1.21 -2.26 0.10; Al(s) 1.15 2.18 0.12; Al(s) -1.56 -2.24 0.09; Al(s) -6.94 2.08 0.09; Al(s) -4.29 2.08 0.10; Al(s) -5.62 4.24 -1.29; Al(s) -4.27 6.35 0.05; Al(s) -6.97 6.35 0.04"}}, "notes_on_the_results": {"doubts": ["AlI* moves an atom of the slab by 0.86 Å, so it doesn't simply lie on the face as that was cut."]}, "run_times": ["a search for a fragment's poses with the learned potential PET-MAD (90 atoms): 703 s on 16 vCPUs (Intel Xeon).", "a search for a step's saddles with the learned potential PET-MAD (91 atoms): 2,055 s on 16 vCPUs (AMD EPYC).", "rev-vdW-DF2 search for a saddle and its ends in our DFT code, with the learned potential PET-MAD choosing the steps, 2 runs (91 atoms): 447 to 5,921 s each on 16 vCPUs (AMD EPYC, Intel Xeon).", "rev-vdW-DF2 relaxation of a slab in our DFT code (84 atoms): 35 s on 16 vCPUs (AMD EPYC).", "rev-vdW-DF2 single point on a slab in our DFT code, with a search for lower electronic states, 3 runs (84 to 91 atoms): 18 to 385 s each on 16 vCPUs (AMD EPYC, Intel Xeon).", "r²SCAN+rVV10 single point on a slab in our DFT code, with a search for lower electronic states, 2 runs (84 to 91 atoms): 126 to 686 s each on 16 vCPUs (AMD EPYC, Intel Xeon).", "optB88-vdW single point on a slab in our DFT code, with a search for lower electronic states, 2 runs (84 to 91 atoms): 29 to 44 s each on 16 vCPUs (AMD EPYC).", "RPBE single point on a slab in our DFT code, with a search for lower electronic states, 2 runs (84 to 91 atoms): 28 to 58 s each on 16 vCPUs (AMD EPYC, Intel Xeon).", "searches for saddles and their ends with a learned potential, and not DFT (91 atoms): 33 s on one shared H100.", "rev-vdW-DF2 force constants of an adsorbate by finite differences in our DFT code, 2 runs (91 atoms): 295 to 515 s each on 16 vCPUs (AMD EPYC, Intel Xeon)."]}